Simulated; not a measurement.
{"formula": "Ra2EuWO6", "space_group": "Fm-3m", "property": "electric field gradients and quadrupole couplings", "method": {"name": "r²SCAN", "program": "dft", "known_error": "In our tests on 74 crystals, none a known magnet or with a U, 83 quadrupole couplings lay typically 10% from the measured ones, but small ones can be far off, and in four salts with nearly degenerate d orbitals Fe's Mössbauer splittings were mostly 1.6 to 3 times too large."}, "notes": ["The gradients are for atoms at rest. Vzz is the tensor's principal value of largest size. A coupling is the size of eQVzz/h, for the isotope's tabulated quadrupole moment Q (Stone, IAEA, INDC(NDS)-0833, 2021).", "Spin–orbit coupling is left out, which can move the gradients at and beside Eu and W. In our tests it moved some heavy elements' by next to nothing, and Bi's in Bi₂Se₃ by over half.", "We haven't compared a gradient at W with measurement, so the known error doesn't cover it.", "The gradients are those of the magnetic state, whose order, uneven filling of the orbitals or slight distortion can give a site a gradient or an asymmetry that the structure's symmetry forbids. Where it makes a site's atoms differ, the largest is given. An NQR line leaves out the hyperfine field of that order, which would split it.", "The remaining notes are on the crystal's structure and ground state.", "Nearly all the compounds of Ra from which the hull is built are copies of like elements' compounds, so a missing competing phase is likelier than usual.", "r²SCAN can make the volume of a compound of divalent Eu 5% too small.", "r²SCAN can choose the wrong magnetic order in a metal."], "caution": "Some of these results are doubtful; see the notes after them.", "values": {"sites": {"Ra": {"Vzz_1e21_V_per_m2": 0.0}, "Eu": {"Vzz_1e21_V_per_m2": null}, "W": {"Vzz_1e21_V_per_m2": 0.04, "asymmetry": 0.15}, "O": {"Vzz_1e21_V_per_m2": -0.08, "asymmetry": 0.02, "Vzz_axis": "along ⟨100⟩ (towards a neighbouring W)", "isotope": "17O", "quadrupole_coupling_size_MHz": 0.05, "highest_NQR_line_MHz": 0.015}}}, "structure": {"cell": {"a": 8.634}, "sites": [["Ra", "8c", 0.25, 0.25, 0.25], ["Eu", "4a", 0, 0, 0], ["W", "4b", 0.5, 0.5, 0.5], ["O", "24e", 0.275, 0, 0]], "relaxed_in": "r²SCAN", "starting_structure": "a guess, made by putting other elements into another crystal's structure, with its cell estimated from like compounds, by learned potentials and a fit to DFT's volumes"}, "ground_state": {"method": "r²SCAN", "program": "dft", "energy_above_hull_meV_per_atom": 0, "magnetic_order": "ferromagnetic"}, "notes_on_the_results": {"notes": ["In 10²¹ V/m², Vzz comes out as −0.02 (asymmetry 0.85) at Eu. That isn't given as a value, since the f shell isn't half full, and this calculation can't be relied on for which of its orbitals are filled.", "Among the atoms of O, Vzz lies along 3 different directions.", "By Löwdin's projections, O's p orbital along the axis of Vzz holds 1.63 electrons, and the two across it 1.66 each on average. These counts move charge from anions to cations, so they compare only between sites with like neighbours, and to about 0.03 electron. In our tests an imbalance of under 0.2 electron followed the gradient poorly.", "At W, a coarser mesh of k-points may change the gradient by up to a quarter, or by 0.04 × 10²¹ V/m² where it is small.", "Where the asymmetry is near 1, Vzz's sign and axis say little.", "The remaining notes are on the crystal's structure and ground state.", "The crystal's relaxation began in space group C2/m with 10 atoms in the primitive cell, and ended within 0.03 Å of the higher symmetry of space group Fm-3m.", "r²SCAN puts europium's filled 4f states too high, which often closes a gap, and then makes its magnetic order unreliable. In that functional the crystal's electrons nearly fill whole bands, so the real one may well be a semiconductor.", "Spin–orbit coupling takes the ground state's density of states at the Fermi level from 0.22 to 0.14 per eV per atom."]}, "run_times": {"this_property": ["r²SCAN single point with electric field gradients, 2 runs (10 atoms, spin-polarised): 6.7 min (1,152 k-points) and 7.9 min (2,400 k-points) on 16 vCPUs (Intel Xeon).", "r²SCAN single point (10 atoms, 8×8×8 k-mesh, spin-polarised): 2.1 min on 16 vCPUs (Intel Xeon).", "Together these used 4.4 vCPU-hours."]}}